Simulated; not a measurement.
{"property": "capture of carriers at a defect's level", "host": "monoclinic HfO₂", "formula": "HfO2", "space_group": "P2_1/c", "defect": "Mg on a site of Hf next to Nb on a site of Hf", "symbol": "Mg_Hf–Nb_Hf", "level": "(0/-1)", "series": ["Capture at the levels of Mg_Hf–Nb_Hf in monoclinic HfO₂", "Capture at the (0/-1) level of Mg_Hf in monoclinic HfO₂, alone and with a neighbouring defect", "Capture at the (0/-1) level of Nb_Hf in monoclinic HfO₂, alone and with a neighbouring defect"], "method": "Every value is calculated by DFT, and not measured, in our plane-wave PAW DFT code. Each is under its method's name: the screened hybrid HSE06; DD-r²SCAN, which is r²SCAN with a share of 1/ε∞ = 0.22 of unscreened exact exchange; the middle-range hybrid HISS; or plain r²SCAN, whose gap is too narrow. The cell has 144 sites, on r²SCAN's lattice, with one mean-value k-point and smooth cutoffs centred on 510 eV (HSE06 and HISS) and 540 eV (DD-r²SCAN and r²SCAN). Each charge's start came from a search of many sites, shapes and spins in r²SCAN and HSE06, on an earlier build. HSE06 relaxed those starts. To find two states that a downhill path joins, one charge's structure is then given the other charge and relaxed. Each method relaxed both states at those spins, and followed each along the line through the minima, with closed shells kept unpolarised. Lower electronic states were searched for at both minima's structures, and not at the other points. The points take a looser SCF tolerance than the default, which moved a test's energy by under 0.2 meV. Where the carrier leaves its orbital on the defect, the difference of the two curves is extended as a straight line. Levels have Kumagai and Oba's correction (Phys. Rev. B 89, 195205), and count from that method's own band edges. The ions beyond the cell are added, as a second vibration that a point charge displaces, to the relaxation energies, Huang–Rhys factors, light, barriers and cross-sections. Cross-sections follow Alkauskas, Yan and Van de Walle (Phys. Rev. B 90, 075202), on each method's anharmonic curves. All take HSE06's electron–phonon coupling with the bands within 26 meV of the edge, uncorrected for the cell's charge, and a point charge's Sommerfeld factor at HSE06's harmonic mean mass. That analysis is by our own code. There is no spin–orbit coupling, dispersion term, vibrational entropy or narrowing of the gap by vibrations.", "lab_check": {"result": "This kind missed most of the marks that were set before it was compared with measurements. Only its levels passed. The figures are HSE06's, mostly for Si, Ge and GaN, and no gate oxide or silicon nitride was checked.", "levels": "Passed in HSE06 and DD-r²SCAN, and missed in the other two. 55 of 57 were found, and missed by 0.13 eV on average (10% of the gap), and by up to 0.67. DD-r²SCAN's missed by 0.13, HISS's by 0.18 and r²SCAN's by 0.28. Differences within a host missed by 0.14 eV, which is 90% of their mean size, though those over 0.2 eV had the right sign in 93% of pairs. The only three in oxides (Ga₂O₃ and ZnO) were all about 0.4 eV too shallow (34 to 71% of their depth). HSE06's gaps of GaN and AlN are 8% too narrow, and the other hybrids' 5 to 16% too wide. Oxides' gaps may be further off.", "relaxation_energies": "Missed. 20 were too large by 0.17 eV on average (53% of the measured mean), as an offset and not a factor, and the other hybrids' were larger still. In GaN about 0.07 eV of that comes from how the measured ones are defined. Changes within a host were good to 28%, and those over 0.1 eV had the right sign in 96% of pairs. Ten phonon energies were 37% too low, largely as they leave out the ions beyond the cell.", "light": "Missed. All 16 energies were too low, by 0.45 eV on average (17%; DD-r²SCAN's missed by 12% and HISS's by 11%) and by up to 1.3 in ZnO, though changes over 0.2 eV within a host all had the right sign. Ten widths in GaN were within 11% on average, but their order was unreliable.", "cross_sections": "Missed badly. 30 of 44 got a value. The 16 that release under three times their relaxation energy were off by a median factor of 10, and by up to 10⁵. The other 14 were off by a median factor of about 6,000, and by up to 10¹⁰ or more, nearly all too low, as were all 7 at attractive centres.", "barriers": "Missed. The cross-sections' own had a value for only 11, which missed by 0.02 eV on average, or as much as their size. Of the 16 classical barriers on the curves, 8 were under 0.1 eV, and the rest were 0.12 to 2.3 eV. So a high barrier or a small cross-section here doesn't show that the real capture is slow."}, "known_error": "A random sample, of 69 levels of 25 defects, was repeated in HSE06 in a cell about twice as large, at one k-point. In gaps over 2 eV the levels moved by 0.3% of the gap on average, the relaxation energies by 1.5% of their mean and the barriers by 5% of theirs. In narrower gaps those were 1.3%, 7% and 27%, the last mostly in a few cases. Cross-sections typically moved under twofold, but at worst by over 10⁵ (in Ge). By the later, fuller set of those repeats, about one in nine distances between the minima, and one in seven Huang–Rhys factors, moved by 10% or more. Searching 26 crossings in all coordinates changed their barriers by about 20% of their mean, and lowered 5 by over 0.1 eV. In a small cell, VASP's HSE06 repeated 172 sums of the two relaxation energies to 0.3% of their mean in the wider gaps, and to 0.5% in the narrower. In one more it ended in another electronic state, and was 55% higher. A barrier that rests on an extended curve is rough. Searching 61 defects again, with three times the random moves, found a lower state at 7 of their 183 stable charges (4%).", "definitions": "Q is the mass-weighted distance along the straight line from the higher charge's minimum (x = 0) to the lower's (x = 1). A charge's relaxation energy is its energy at the other's structure above its own minimum. Its phonon energy is from the cell's curvature along Q about that minimum, and its Huang–Rhys factor counts the phonons in its relaxation. A barrier on the curves is the least classical energy at which the two states meet, with the carrier at its band's edge. Tunnelling or a crossing off the line can make a real activation energy far lower, and a repulsive centre's field adds to it. Marcus's is (released − λ)²/4λ, for the mean relaxation energy λ, where the two are within twofold. A capture is inverted if it releases more than the final charge's relaxation energy. Light's energies are vertical ones, between the level and that band's edge. They're given where they lie in the gap and both charges keep the carrier on the defect, and don't show that it glows. A width is at half height, for a Gaussian. It takes one vibration along the line for all those in the cell, and so is narrower than they would give wherever soft and stiff ones both take part. A cross-section is for direct capture by many phonons alone, into one final structure, and is the coefficient over √(3kT/m), with the density-of-states mass. It leaves out capture through excited or hydrogen-like states, other vibrations, Auger capture and light, so a real one can be far larger. The carrier is taken to be in its band, though many oxides trap holes by themselves. A host's atom between the sites, with an empty site beside it, has sometimes just swung aside by about 1 Å, with its bonds whole. A small v is a vacancy.", "notes_with_values_in_HSE06_unless_they_name_another_method": ["In this host HSE06 traps a hole with no defect, about 0.11 eV from its band's edge. So a defect binds one only by as much as its level is deeper than that.", "Some of these results are doubtful; see the notes after them."], "band_gap_eV": {"HSE06": 5.72, "DD-r²SCAN": 6.58, "HISS": 6.58, "r²SCAN": 4.59}, "level_above_valence_band_eV": {"HSE06": 0.86, "DD-r²SCAN": 1.37, "HISS": 1.44, "r²SCAN": 0.19}, "distance_between_the_minima_u½Å": {"HSE06": 3.17, "DD-r²SCAN": 3.24, "HISS": 3.28, "r²SCAN": 2.67}, "longest_move_of_an_atom_Å": {"HSE06": 0.16, "DD-r²SCAN": 0.17, "HISS": 0.17, "r²SCAN": 0.14}, "part_of_each_relaxation_energy_from_ions_beyond_the_cell_eV": 0.28, "states": [{"charge": 0, "net_spin_μB": 1, "structure_in_HSE06": "One Mg lies on a 7-fold site of Hf, with 7 O at 2.10 to 2.49 Å. One Nb lies on a 7-fold site of Hf, with 7 O at 1.84 to 2.31 Å. Those two atoms are 3.78 Å apart.", "relaxation_is_a_rough_one_from_an_extended_curve_in": "HSE06, DD-r²SCAN and r²SCAN", "relaxation_energy_eV": {"HSE06": 1.11, "DD-r²SCAN": 1.34, "HISS": 1.48, "r²SCAN": 0.85}, "phonon_energy_meV": {"HSE06": 29, "DD-r²SCAN": 30, "HISS": 31, "r²SCAN": 22}, "Huang_Rhys_factor": {"HSE06": 32.0, "DD-r²SCAN": 39.0, "HISS": 42.0, "r²SCAN": 29.0}}, {"charge": -1, "net_spin_μB": 0, "structure_in_HSE06": "Those two atoms are 3.80 Å apart.", "relaxation_energy_eV": {"HSE06": 1.42, "DD-r²SCAN": 1.49, "HISS": 1.57, "r²SCAN": 1.08}, "phonon_energy_meV": {"HSE06": 32, "DD-r²SCAN": 33, "HISS": 33, "r²SCAN": 31}, "Huang_Rhys_factor": {"HSE06": 39.0, "DD-r²SCAN": 40.0, "HISS": 42.0, "r²SCAN": 29.0}}], "electron_capture": {"reaction": "Mg_Hf–Nb_Hf(0) + e⁻ → Mg_Hf–Nb_Hf(-1)", "centre": "neutral", "energy_released_eV": {"HSE06": 4.86, "DD-r²SCAN": 5.21, "HISS": 5.14, "r²SCAN": 4.4}, "barrier_rests_on_an_extended_curve_in": "r²SCAN", "barrier_on_the_curves_eV": {"DD-r²SCAN": "over 2.5"}, "Marcus's_barrier_eV": {"HSE06": "over 2.5", "DD-r²SCAN": "over 2.5", "HISS": 2.15, "r²SCAN": "over 2.5"}, "emitted_light_eV": {"HSE06": 3.44, "DD-r²SCAN": 3.72, "HISS": 3.57, "r²SCAN": 3.31}, "its_width_at_0_K_eV": {"HSE06": 0.57, "DD-r²SCAN": 0.57, "HISS": 0.58, "r²SCAN": 0.55}, "doubts_on_the_cross_section": "In HSE06 the capture releases over three times its relaxation energy, where one vibration gives far too little, and other routes usually take over. The coupling along the line is very weak, as it is where symmetry forbids it, so other vibrations, or a band just past the edge, may carry the capture.", "direct_multiphonon_cross_section_at_300_K_cm²": {"HSE06": "under 1e-24", "DD-r²SCAN": "under 1e-24", "HISS": "under 1e-24", "r²SCAN": "under 1e-24"}, "in_HSE06": {"coupling_eV_per_u½Å": 0.0005, "coupling_taken_at": "Mg_Hf–Nb_Hf(0)", "Sommerfeld_factor_at_300_K": 1.0}}, "hole_capture": {"reaction": "Mg_Hf–Nb_Hf(-1) + h⁺ → Mg_Hf–Nb_Hf(0)", "centre": "attractive", "energy_released_eV": {"HSE06": 0.86, "DD-r²SCAN": 1.37, "HISS": 1.44, "r²SCAN": 0.19}, "barrier_rests_on_an_extended_curve_in": "HSE06, DD-r²SCAN and r²SCAN", "barrier_on_the_curves_eV": {"HSE06": 0.02, "DD-r²SCAN": 0.0, "HISS": 0.0}, "Marcus's_barrier_eV": {"HSE06": 0.03, "DD-r²SCAN": 0.0, "HISS": 0.0, "r²SCAN": 0.16}, "absorbed_light_that_frees_the_carrier_eV": {"HSE06": 2.28, "DD-r²SCAN": 2.86, "HISS": 3.0, "r²SCAN": 1.27}, "doubts_on_the_cross_section": "A value over 1.4e-14 cm² passes what s-wave scattering allows at 300 K, so it only shows that the capture is very fast.", "direct_multiphonon_cross_section_at_300_K_cm²": {"HSE06": 6.9e-13, "DD-r²SCAN": 1.2e-12, "HISS": 1.3e-12, "r²SCAN": 5.7e-15}, "its_range_among_the_hybrids_in_decades": 0.3, "in_HSE06": {"coupling_eV_per_u½Å": 0.047, "coupling_taken_at": "Mg_Hf–Nb_Hf(0)", "Sommerfeld_factor_at_300_K": 15.0, "coefficient_at_300_K_cm³_per_s": 4.5e-06, "cross_section_cm²": {"150 K": 1.4e-12, "450 K": 4.4e-13}, "its_activation_energy_near_300_K_eV": -0.03}}, "agreement_between_methods": {"the_level_lies": {"in the gap's lower half": "HSE06, DD-r²SCAN, HISS and r²SCAN"}, "the_lower_barrier_on_the_curves_is": {"the hole's": "HSE06, DD-r²SCAN, HISS and r²SCAN"}, "the_electron's_capture_is": {"inverted": "HSE06, DD-r²SCAN, HISS and r²SCAN"}, "the_hole's_capture_is": {"not inverted": "HSE06, HISS and r²SCAN", "inverted": "DD-r²SCAN"}, "range_of_λ_among_the_hybrids_as_percent_of_its_mean": 18}, "atoms_in_HSE06": {"orbital_that_takes_the_carrier": "By Löwdin's projections at x = 0.5 and one k-point, which can make like atoms differ, it has 66% on O9 (mostly p), 7% on O13 (mostly p) and 5% on O6 (mostly p), and 4% on the half of the atoms that is furthest from the defect.", "bonds_and_near_distances_that_change_most_Å_from_0_to_-1": ["O9–Hf2 2.170 → 1.990", "Hf1–O9 2.231 → 2.066", "O8–Mg1 2.125 → 2.261", "O15–Hf2 2.196 → 2.315", "O16–Hf2 2.093 → 2.210", "O9–Mg1 2.159 → 2.065"], "columns": "atom | place at x = 0, in Å from the defect's middle | move to x = 1, in Å | moments at x = 0 and 1, in μB | Bader charges likewise", "nearest_atoms": ["Mg1 | -1.44 -1.19 0.25 | 0.06 -0.12 -0.05 | 0.01 0.00 | 1.77 1.77", "Nb1 | 1.44 1.19 -0.25 | 0.00 -0.01 0.01 | 0.00 0.00 | 2.93 2.92", "O1 | 0.37 -0.14 0.42 | 0.01 -0.01 -0.01 | 0.01 0.00 | -1.24 -1.24", "O2 | -0.14 2.31 -0.54 | 0.00 -0.01 0.00 | 0.00 0.00 | -1.30 -1.30", "O3 | 0.78 0.62 -2.12 | 0.01 0.00 -0.01 | 0.00 0.00 | -1.31 -1.32", "O4 | 2.10 2.63 1.06 | 0.00 0.00 0.00 | 0.00 0.00 | -1.36 -1.36", "O5 | 2.99 0.15 -1.20 | 0.00 0.01 0.00 | 0.00 0.00 | -1.36 -1.36", "O6 | -0.61 -2.04 1.99 | -0.03 0.05 0.09 | 0.04 0.00 | -1.37 -1.38", "O7 | -2.08 0.14 -1.27 | 0.01 -0.01 -0.01 | 0.00 0.00 | -1.44 -1.43", "O8 | -2.53 0.25 1.38 | 0.01 0.00 -0.01 | 0.00 0.00 | -1.43 -1.42", "O9 | -0.17 -2.71 -0.60 | -0.07 -0.13 0.01 | 0.80 0.00 | -0.85 -1.39", "O10 | 2.62 0.20 1.35 | 0.01 0.01 0.00 | 0.00 0.00 | -1.38 -1.38", "O11 | -3.02 -2.47 1.17 | 0.00 -0.01 0.01 | 0.00 0.00 | -1.44 -1.44", "O12 | 2.57 2.78 -1.49 | 0.00 0.01 0.00 | 0.00 0.00 | -1.39 -1.40", "Hf1 | -1.04 -3.53 -2.49 | 0.05 0.06 0.08 | 0.00 0.00 | 2.77 2.76", "O13 | 0.19 -2.00 -3.11 | 0.02 0.01 -0.08 | 0.06 0.00 | -1.34 -1.36", "Hf2 | 1.56 -3.98 -0.28 | -0.14 0.07 -0.02 | 0.01 0.00 | 2.76 2.75", "O14 | 0.28 -5.36 0.46 | 0.04 -0.10 -0.02 | 0.03 0.00 | -1.35 -1.36", "O15 | 2.63 -4.99 1.35 | -0.01 0.01 0.02 | 0.00 0.00 | -1.41 -1.41", "O16 | 3.06 -5.07 -1.25 | -0.02 0.01 -0.01 | 0.00 0.00 | -1.40 -1.42"]}, "curves_in_HSE06": {"columns": "x | Q in u½Å | the cell's energy in eV above its own minimum, of Mg_Hf–Nb_Hf(0) | of Mg_Hf–Nb_Hf(-1). Brackets mark a point that the curve leaves out, as one charge's electrons are changing their state there or before it, and a dash one that wasn't obtained.", "points": ["-1.61 | -5.08 | 2.602 | 6.848", "-1.18 | -3.73 | 1.400 | 4.924", "-0.77 | -2.45 | 0.601 | 3.354", "-0.38 | -1.20 | 0.145 | 2.096", "0.00 | 0.00 | 0.000 | 1.137", "0.25 | 0.79 | 0.061 | 0.654", "0.50 | 1.58 | 0.237 | 0.298", "0.75 | 2.37 | 0.491 | 0.076", "1.00 | 3.17 | (0.685) | 0.000", "1.34 | 4.25 | (0.857) | 0.151", "1.68 | 5.30 | (1.299) | 0.614", "2.01 | 6.35 | – | 1.415", "2.34 | 7.42 | – | 2.616"]}, "host_crystal": {"primitive_cell_Å": ["5.1136 0.0000 -0.0068", "0.0000 5.1816 0.0000", "-0.8647 0.0000 5.2237"], "supercell_matrix": [[-1, 2, -1], [1, 2, 1], [2, -1, -1]], "nearest_image_Å": 12.4, "means_over_directions_in_r²SCAN": {"optical_permittivity": 4.55, "static_permittivity": 17.6, "mean_longitudinal_optical_phonon_meV": 83}, "masses_of_one_band_and_valley_in_HSE06": {"electron": {"density_of_states": 1.6, "harmonic_mean": 1.3}, "hole": {"density_of_states": 3.1, "harmonic_mean": 2.7}}}, "notes_on_the_results": {"notes_with_values_in_HSE06_unless_they_name_another_method": ["Mg_Hf–Nb_Hf(0) is never the lowest charge (a negative U), by at least 0.29 eV: +1 and -1 are equal at 1.13 eV from the valence band's edge."]}, "run_times": ["HSE06 relaxation and search for lower electronic states in our DFT code, 3 runs (144 atoms): 30 to 38 s each on one H100.", "HSE06 in our DFT code: both charges' relaxations, the points of both curves, and the searches for lower electronic states (144 atoms): 249 s on one H100.", "HSE06 relaxation of the perfect supercell, and band edges in the primitive cell, in our DFT code (144 atoms): 19 s on one H200.", "HSE06 electron–phonon couplings with the band edges in our DFT code (144 atoms): 131 s on one H100.", "DD-r²SCAN in our DFT code: both charges' relaxations, the points of both curves, and the searches for lower electronic states (144 atoms): 299 s on one H100.", "DD-r²SCAN relaxation of the perfect supercell, and band edges in the primitive cell, in our DFT code (144 atoms): 17 s on one H200.", "HISS in our DFT code: both charges' relaxations, the points of both curves, and the searches for lower electronic states (144 atoms): 300 s on one H100.", "HISS relaxation of the perfect supercell, and band edges in the primitive cell, in our DFT code (144 atoms): 49 s on one H200.", "r²SCAN in our DFT code: both charges' relaxations, the points of both curves, and the searches for lower electronic states (144 atoms): 1,101 s on 32 vCPUs (Intel Xeon 6975P-C).", "r²SCAN relaxation of the perfect supercell, and band edges in the primitive cell, in our DFT code (144 atoms): 20 s on 32 vCPUs (AMD EPYC)."]}